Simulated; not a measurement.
{"material": "amorphous SiO₂/largely crystalline HfO₂ with an oxide layer of 75% W and 25% Yb", "family": "dipole layers between amorphous silica and largely crystalline hafnia", "design": {"dopant": "W", "codopant": "Yb", "share": 25}, "added_cations_1e14_per_cm2": {"W": 5.44, "Yb": 1.81}, "method": "Learned potentials made this structure. NEP89 quenched the two films, and PET-MAD relaxed them, and then, with every mass set to 25 u, melted the middle of the stack at 5000 K, held it at 3200 K for 4.5 ps, cooled it to 1400 K in 9 ps and then to 100 K, and relaxed it. r²SCAN in VASP at 420 eV (PAW, Γ point, dipole correction) then relaxed it for up to 12 steps, towards 0.12 eV/Å. Atoms tagged 0 stayed where the potentials put them, and those tagged 2 moved as one body. A threshold shift is the vacuum step of a blank, which is the same stack with a layer of HfO₂, less this stack's. The learned potential is poor for open 4f shells, so it melted Lu in place of Yb, and only the DFT relaxation tells the two apart. There Yb is trivalent, with its 4f electrons held in the core, so their levels are left out of the gap. Our DFT code has no PAW file of Eu, Gd or Yb with 4f in the core, so VASP calculated these cells. The undoped ones are our DFT code's.", "check_against_measurements": "This method missed its check: for six elements, differences between mean shifts were 0.32 V off, where 0.25 was allowed and predicting no change gives 0.44. That supports a large change's direction, and not its size. The other quantities are unchecked. No measured shift was compared for W. No measured shift was compared for Yb.", "limits": "There is no silicon channel, gate metal or fixed charge, and the layer was put at the interface by hand. The potentials have no explicit long-range electrostatics. PET-MAD's energies favour large dipoles more than r²SCAN's do, so it probably exaggerates differences between layers. The slab's free faces can set its gap. The melt's height is fixed by an assumed volume for each oxide, which the added thickness mostly repeats.", "note": "This is one small glass. Its step scatters from glass to glass by 0.6 to 1.2 V, depending on the layer, so only the mean of many is a prediction. A state's shares are of its weight inside VASP's PAW spheres, and another division would give other shares.", "zero_of_the_shifts": "The blank only adds HfO₂ to HfO₂, which should shift nothing, yet its vacuum step lies 0.26 ± 0.05 V from that of the stack with no layer, for an unknown cause. So the zero of these shifts is unsure by about that much, and those from the blank were mostly more negative than the measured ones. This layer's mean shift is negative from the blank and positive from the stack with no layer, so the calculation doesn't show which way it moves a threshold.", "threshold_shift_of_all_cells_V": {"mean": -0.183, "standard_error": 0.09, "cells": 126, "mean_from_the_stack_with_no_layer": 0.083}, "r2SCAN": {"vacuum_step_hafnia_less_silica_eV": -1.227, "slab_gap_eV": 2.971, "highest_filled_state_shares": {"O": 0.93, "Si": 0.0, "Hf": 0.03, "Yb": 0.02, "W": 0.01}, "lowest_empty_state_shares": {"O": 0.21, "Si": 0.0, "Hf": 0.07, "Yb": 0.02, "W": 0.71}, "threshold_shift_V": -0.063, "largest_force_left_eV_per_angstrom": 0.336, "dopants": {"W": {"effective_coordination_number": 4.36, "oxygen_bond_angstrom": 1.831, "share_of_its_oxygens_on_Si": 0.08, "share_of_its_oxygens_on_Hf": 0.65}, "Yb": {"effective_coordination_number": 5.88, "oxygen_bond_angstrom": 2.201, "share_of_its_oxygens_on_Si": 0.0, "share_of_its_oxygens_on_Hf": 0.83}}, "Si_O_Si_bridges": 47, "oxygens_on_one_Si": 2, "O_O_bonds": 0}, "structure_from_the_learned_potentials": {"cell_angstrom": [10.5, 10.5, 31.0], "elements": "O Si O Si O O O Si Si Si Si O O O O O O O Si O O O O O O O O Si Si O O O Si Si Si Si O O O O O Si O Si Si O O Si O O O Si Si Si O O Si O O O O O O O O O O Si Si O O Si O O O Hf Hf O O O O Hf Hf O O Hf O O O Hf Hf O Hf O O O O O O Hf Hf Hf O Hf Hf O O O O O O O O O Hf Hf Hf O O O O Hf Hf O O O Hf O O Hf O Hf Hf O Hf O O O O Hf O O O O Yb W O O O O W O O O W O O O O O O O O O O W O W Yb O O O W", "tags": "00011100100010000111001100100010110000110000111000011111110011111011111012211122112222122111112111222211121111111112222122222211112121212212222211111111111111111111111111111", "positions_angstrom": [[5.39, 8.342, 6.091], [2.246, 3.444, 6.175], [2.34, 6.485, 8.159], [2.229, 9.001, 11.829], [9.107, 5.184, 10.968], [6.081, 9.343, 12.898], [1.194, 2.421, 5.458], [0.856, 8.887, 6.674], [7.827, 4.417, 10.325], [4.861, 2.137, 6.79], [2.404, 6.354, 6.53], [0.125, 1.775, 7.783], [9.525, 9.596, 10.705], [1.341, 10.381, 6.236], [5.27, 7.155, 8.407], [6.27, 3.005, 6.802], [5.158, 4.375, 8.65], [3.212, 3.719, 10.148], [1.592, 1.381, 11.516], [0.86, 5.707, 16.417], [3.773, 2.955, 5.883], [7.704, 4.504, 8.685], [8.67, 10.003, 13.16], [5.491, 6.828, 12.657], [3.962, 6.274, 6.161], [1.108, 8.76, 8.271], [2.284, 8.094, 10.479], [6.443, 4.4, 7.654], [5.823, 9.786, 6.705], [7.312, 9.922, 6.116], [7.214, 0.333, 10.307], [1.628, 7.661, 5.935], [5.548, 5.25, 12.368], [6.862, 1.744, 10.997], [0.986, 2.712, 8.763], [5.941, 8.342, 9.262], [6.418, 5.698, 6.662], [5.719, 9.681, 8.334], [2.536, 0.069, 11.549], [0.739, 8.963, 12.542], [4.353, 1.982, 8.341], [0.433, 1.247, 6.279], [5.031, 0.62, 6.231], [8.786, 10.09, 6.669], [9.996, 9.997, 12.207], [5.117, 8.472, 10.632], [3.497, 8.505, 12.715], [1.553, 7.498, 9.173], [9.752, 8.802, 6.406], [9.444, 0.815, 5.817], [1.853, 4.984, 5.84], [2.711, 4.043, 11.658], [0.146, 5.17, 10.424], [5.038, 8.313, 12.233], [0.157, 0.986, 12.185], [2.892, 4.182, 17.936], [7.115, 0.008, 13.335], [5.438, 2.396, 10.595], [0.121, 3.906, 9.41], [8.699, 10.322, 8.284], [7.532, 8.308, 9.578], [6.474, 4.992, 11.061], [4.03, 4.699, 12.343], [0.313, 6.605, 9.71], [1.444, 1.736, 9.953], [2.088, 3.343, 7.774], [1.377, 4.984, 11.502], [8.275, 9.766, 9.712], [4.529, 3.122, 9.459], [7.993, 2.843, 10.674], [6.859, 1.403, 12.563], [5.295, 6.881, 6.805], [7.473, 0.408, 18.232], [7.769, 0.565, 25.538], [7.441, 9.315, 23.725], [4.659, 5.708, 21.418], [7.333, 0.628, 20.277], [8.769, 7.617, 21.664], [10.21, 0.57, 25.488], [4.912, 9.321, 23.529], [0.683, 2.77, 16.473], [2.126, 3.868, 19.845], [1.078, 4.064, 24.014], [2.518, 4.063, 25.54], [4.959, 7.569, 25.487], [8.915, 5.815, 25.114], [8.815, 0.495, 21.657], [7.769, 4.064, 25.542], [2.192, 2.314, 23.726], [9.999, 2.297, 21.408], [7.264, 7.499, 20.234], [10.134, 0.338, 17.823], [9.796, 2.561, 18.008], [6.071, 0.61, 21.91], [2.519, 0.564, 25.54], [5.767, 2.292, 16.797], [8.795, 9.271, 19.72], [0.799, 0.576, 21.89], [7.441, 2.316, 23.727], [3.663, 5.814, 25.115], [3.664, 9.313, 25.114], [6.328, 4.066, 24.015], [0.34, 4.221, 18.623], [9.902, 5.816, 21.41], [10.028, 9.306, 21.467], [2.191, 9.315, 23.726], [6.173, 2.344, 19.98], [6.024, 5.782, 19.914], [8.698, 2.179, 19.807], [0.786, 4.112, 21.667], [4.391, 7.8, 16.666], [6.162, 5.814, 16.48], [3.581, 0.543, 21.682], [8.062, 9.47, 16.292], [4.667, 2.346, 21.385], [1.078, 0.565, 24.014], [8.915, 2.315, 25.116], [10.21, 4.07, 25.484], [10.164, 2.322, 23.53], [8.302, 4.007, 18.136], [7.77, 7.564, 25.539], [1.079, 7.565, 24.012], [8.914, 9.314, 25.114], [2.519, 7.563, 25.538], [10.163, 9.324, 23.528], [10.162, 5.824, 23.529], [4.763, 9.428, 21.429], [5.47, 9.959, 17.004], [8.755, 4.052, 21.509], [6.389, 8.112, 16.497], [2.191, 5.813, 23.725], [7.401, 4.072, 19.972], [6.328, 7.565, 24.014], [3.414, 7.871, 21.266], [6.328, 0.564, 24.013], [6.281, 9.322, 20.109], [7.442, 5.814, 23.728], [10.21, 7.57, 25.485], [5.944, 7.51, 21.877], [3.664, 2.314, 25.116], [4.914, 2.32, 23.531], [4.959, 4.069, 25.487], [4.96, 0.566, 25.486], [4.912, 5.823, 23.53], [2.144, 0.571, 20.124], [1.827, 4.207, 16.463], [2.578, 7.92, 18.449], [8.451, 1.984, 16.372], [6.017, 4.115, 21.867], [8.741, 5.111, 15.678], [6.93, 1.08, 16.543], [10.075, 8.009, 17.54], [0.858, 7.487, 21.893], [8.565, 5.924, 19.816], [9.075, 9.416, 17.834], [2.794, 4.175, 15.046], [2.601, 10.252, 16.835], [0.728, 2.134, 19.759], [3.512, 4.015, 21.563], [2.938, 5.818, 20.102], [3.877, 9.879, 19.352], [7.31, 7.337, 14.756], [0.495, 6.452, 19.712], [6.404, 4.645, 13.657], [2.253, 2.63, 12.311], [1.976, 7.471, 20.079], [7.396, 7.755, 18.114], [3.786, 9.294, 17.598], [9.66, 5.797, 17.815], [6.645, 0.419, 14.814], [3.349, 2.294, 19.788], [1.046, 9.18, 20.058], [7.177, 5.587, 15.08]]}, "structure_after_r2SCAN": {"cell_angstrom": [10.5, 10.5, 31.0], "elements": "O Si O Si O O O Si Si Si Si O O O O O O O Si O O O O O O O O Si Si O O O Si Si Si Si O O O O O Si O Si Si O O Si O O O Si Si Si O O Si O O O O O O O O O O Si Si O O Si O O O Hf Hf O O O O Hf Hf O O Hf O O O Hf Hf O Hf O O O O O O Hf Hf Hf O Hf Hf O O O O O O O O O Hf Hf Hf O O O O Hf Hf O O O Hf O O Hf O Hf Hf O Hf O O O O Hf O O O O Yb W O O O O W O O O W O O O O O O O O O O W O W Yb O O O W", "tags": "00011100100010000111001100100010110000110000111000011111110011111011111012211122112222122111112111222211121111111112222122222211112121212212222211111111111111111111111111111", "positions_angstrom": [[5.39, 8.342, 6.091], [2.246, 3.444, 6.175], [2.34, 6.485, 8.159], [2.295, 8.986, 11.814], [9.106, 5.172, 10.972], [6.122, 9.318, 13.014], [1.194, 2.421, 5.458], [0.856, 8.887, 6.674], [7.818, 4.402, 10.339], [4.861, 2.137, 6.79], [2.404, 6.354, 6.53], [0.125, 1.775, 7.783], [9.575, 9.565, 10.673], [1.341, 10.381, 6.236], [5.27, 7.155, 8.407], [6.27, 3.005, 6.802], [5.158, 4.375, 8.65], [3.245, 3.72, 10.164], [1.64, 1.367, 11.507], [1.087, 5.289, 16.68], [3.773, 2.955, 5.883], [7.704, 4.504, 8.685], [8.741, 9.946, 13.127], [5.56, 6.81, 12.731], [3.962, 6.274, 6.161], [1.108, 8.76, 8.271], [2.332, 8.081, 10.458], [6.443, 4.4, 7.654], [5.823, 9.786, 6.705], [7.312, 9.922, 6.116], [7.252, 0.31, 10.346], [1.628, 7.661, 5.935], [5.575, 5.228, 12.437], [6.87, 1.706, 11.056], [0.986, 2.712, 8.763], [5.941, 8.342, 9.262], [6.418, 5.698, 6.662], [5.719, 9.681, 8.334], [2.591, 0.057, 11.521], [0.801, 8.932, 12.508], [4.353, 1.982, 8.341], [0.433, 1.247, 6.279], [5.031, 0.62, 6.231], [8.786, 10.09, 6.669], [10.058, 9.957, 12.176], [5.2, 8.454, 10.681], [3.551, 8.489, 12.715], [1.553, 7.498, 9.173], [9.752, 8.802, 6.406], [9.444, 0.815, 5.817], [1.853, 4.984, 5.84], [2.734, 4.042, 11.668], [0.146, 5.164, 10.433], [5.111, 8.294, 12.288], [0.205, 0.953, 12.158], [3.222, 3.893, 18.299], [7.209, -0.046, 13.413], [5.453, 2.358, 10.606], [0.121, 3.906, 9.41], [8.699, 10.322, 8.284], [7.543, 8.303, 9.541], [6.474, 4.97, 11.1], [4.033, 4.719, 12.375], [0.321, 6.603, 9.724], [1.474, 1.748, 9.95], [2.088, 3.343, 7.774], [1.381, 4.96, 11.504], [8.299, 9.749, 9.714], [4.552, 3.108, 9.472], [7.979, 2.831, 10.718], [6.863, 1.336, 12.627], [5.295, 6.881, 6.805], [7.747, -0.005, 18.534], [8.095, 0.209, 25.837], [7.767, 8.959, 24.023], [5.025, 5.327, 21.736], [7.654, 0.277, 20.566], [9.097, 7.257, 21.975], [10.536, 0.214, 25.786], [5.238, 8.965, 23.827], [1.063, 2.311, 16.854], [2.46, 3.531, 20.179], [1.404, 3.708, 24.312], [2.844, 3.707, 25.839], [5.285, 7.213, 25.785], [9.241, 5.459, 25.412], [9.141, 0.142, 21.942], [8.095, 3.708, 25.841], [2.518, 1.958, 24.024], [10.318, 1.932, 21.712], [7.597, 7.144, 20.548], [10.429, -0.028, 18.174], [10.126, 2.187, 18.322], [6.414, 0.263, 22.212], [2.845, 0.208, 25.838], [6.061, 1.9, 17.117], [9.105, 8.898, 20.044], [1.122, 0.22, 22.202], [7.767, 1.96, 24.025], [3.989, 5.458, 25.413], [3.99, 8.957, 25.412], [6.654, 3.71, 24.313], [0.673, 3.851, 18.92], [10.224, 5.456, 21.72], [10.34, 8.96, 21.774], [2.517, 8.959, 24.024], [6.507, 1.992, 20.298], [6.369, 5.418, 20.225], [9.015, 1.823, 20.099], [1.113, 3.762, 21.979], [4.756, 7.386, 17.018], [6.504, 5.464, 16.69], [3.929, 0.184, 21.976], [8.334, 9.136, 16.557], [5.001, 1.987, 21.694], [1.404, 0.209, 24.313], [9.241, 1.959, 25.414], [10.536, 3.714, 25.782], [10.49, 1.966, 23.828], [8.649, 3.677, 18.421], [8.095, 7.208, 25.838], [1.405, 7.209, 24.31], [9.24, 8.958, 25.413], [2.845, 7.207, 25.836], [10.489, 8.968, 23.826], [10.488, 5.468, 23.827], [5.103, 9.086, 21.754], [5.789, 9.587, 17.15], [9.093, 3.686, 21.788], [6.721, 7.726, 16.779], [2.517, 5.457, 24.024], [7.742, 3.713, 20.251], [6.654, 7.209, 24.312], [3.722, 7.616, 21.546], [6.654, 0.208, 24.312], [6.608, 8.962, 20.438], [7.767, 5.458, 24.026], [10.536, 7.214, 25.783], [6.268, 7.14, 22.18], [3.99, 1.958, 25.414], [5.24, 1.964, 23.83], [5.285, 3.713, 25.785], [5.286, 0.21, 25.784], [5.238, 5.467, 23.828], [2.471, 0.218, 20.439], [2.124, 3.82, 16.83], [2.924, 7.554, 18.767], [8.777, 1.602, 16.742], [6.36, 3.76, 22.175], [8.926, 4.658, 15.617], [7.234, 0.698, 16.804], [10.361, 7.65, 17.825], [1.181, 7.121, 22.201], [8.888, 5.567, 20.137], [9.344, 9.056, 18.138], [3.11, 3.757, 15.419], [2.874, 9.78, 17.022], [1.047, 1.78, 20.085], [3.864, 3.65, 21.888], [3.272, 5.476, 20.5], [4.222, 9.592, 19.567], [7.549, 7.071, 14.959], [0.812, 6.072, 20.007], [6.382, 4.553, 13.715], [2.296, 2.616, 12.312], [2.287, 7.12, 20.4], [7.718, 7.421, 18.415], [4.11, 8.926, 17.85], [9.983, 5.436, 18.13], [7.012, 0.305, 14.971], [3.661, 1.957, 20.126], [1.349, 8.835, 20.37], [7.366, 5.289, 15.162]]}, "run_times": ["melt and quench of 2 cells with the learned potential PET-MAD, 64 runs (173 atoms): 2,274 to 6,916 s each on 4 vCPUs (AMD EPYC, Intel Xeon).", "r²SCAN relaxation in VASP, 128 runs (173 atoms): 1,358 to 14,206 s each on 16 vCPUs (AMD EPYC, Intel Xeon).", "HSE06 single point in VASP, 4 runs (173 atoms): 2,264 to 3,886 s each on 16 vCPUs (AMD EPYC, Intel Xeon)."]}